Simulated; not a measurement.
{"material": "amorphous Al₇₂B₂₈ oxynitride with 36% N", "nominal_atomic_percent": {"Al": 31.7, "B": 12.33, "N": 20.15, "O": 35.82}, "how_its_cells_were_made": "The learned potential PET-MAD-S 1.6 cooled 6 melts of about 100 atoms (starting temperature 3200 to 3900 K) at 89 to 110 K/ps, with its pressure corrected to DFT's, to 45% of their starting temperature, and then to 300 K in a few ps. VASP, in r²SCAN+rVV10 without spin, then relaxed each glass's atoms and volume at 0 K. Springs kept the hot anions from pairing. So fast a quench leaves more disorder than a real glass has, and the composition may really crystallise or unmix.", "caution": "Some of these results are doubtful; see the notes after them.", "cell": "Number 3 of 6. One cell's values scatter about the glass's.", "atoms_in_the_cell": {"Al": 32, "B": 12, "N": 20, "O": 36}, "structure": {"method": "A learned potential's quench, last relaxed in r²SCAN+rVV10 by our DFT code.", "cubic_cell_side_angstrom": 10.127, "positions_angstrom": {"Al": [[0.64, 9.21, 8.88], [9.41, 3.86, 0.51], [8.33, 9.75, 2.67], [4.21, 6.5, 7.72], [2.87, 2.88, 4.1], [2.73, 5.25, 5.46], [4.28, 2.96, 1.6], [5.33, 4.03, 5.9], [3.39, 7.84, 4.92], [0.89, 3.44, 6.38], [7.39, 2.37, 4.31], [7.72, 7.27, 0.87], [9.99, 4.27, 3.96], [3.39, 3.62, 8.39], [8.94, 6.11, 5.55], [8.84, 8.14, 7.27], [7.51, 5.28, 8.45], [0.31, 6.44, 2.2], [5.72, 9.74, 5.62], [0.25, 1.33, 4.37], [0.41, 8.59, 4.3], [7.74, 0.15, 9.17], [3.1, 9.64, 0.84], [6.29, 2.46, 7.65], [5.17, 5.71, 0.52], [1.37, 2.22, 1.56], [6.45, 7.18, 6.07], [0.05, 6.2, 9.29], [4.94, 9.79, 8.18], [5.35, 8.17, 2.89], [2.54, 0.91, 6.86], [1.46, 7.95, 6.74]], "B": [[0.39, 8.97, 1.47], [7.4, 6.72, 3.23], [6.83, 4.3, 2.28], [3.27, 1.45, 9.68], [3.35, 6.42, 2.4], [7.72, 2.0, 1.33], [6.29, 7.69, 9.09], [2.55, 5.59, 10.11], [4.26, 0.62, 2.84], [7.98, 9.84, 5.2], [0.94, 2.37, 8.79], [1.76, 4.55, 1.92]], "N": [[4.35, 1.89, 3.21], [5.36, 7.97, 8.05], [7.46, 8.95, 6.16], [0.35, 7.55, 8.21], [2.32, 1.96, 8.54], [0.31, 4.39, 2.0], [5.17, 8.21, 4.77], [0.67, 8.19, 2.59], [7.29, 8.07, 2.58], [2.61, 3.48, 2.2], [7.93, 6.5, 7.12], [3.91, 0.11, 9.48], [1.72, 1.86, 5.45], [4.17, 9.51, 2.36], [4.6, 6.81, 1.9], [3.8, 5.48, 9.35], [2.92, 6.86, 6.44], [9.2, 9.93, 4.4], [6.61, 6.42, 9.73], [2.3, 5.88, 1.47]], "O": [[9.64, 6.02, 3.77], [6.94, 0.64, 4.78], [7.11, 8.68, 9.74], [9.18, 2.66, 4.27], [9.97, 7.67, 5.75], [1.7, 9.6, 7.52], [0.12, 2.67, 7.79], [6.43, 0.74, 8.09], [7.55, 1.27, 2.49], [7.82, 1.47, 0.13], [7.33, 6.45, 4.57], [9.15, 9.75, 8.33], [5.39, 5.69, 6.57], [9.45, 6.84, 0.71], [3.99, 4.13, 4.81], [2.34, 4.3, 7.01], [6.84, 3.73, 8.59], [1.56, 4.22, 4.53], [7.9, 3.4, 1.42], [1.96, 8.87, 5.07], [4.64, 3.06, 7.28], [1.42, 5.15, 9.53], [5.6, 4.21, 1.47], [0.78, 1.2, 2.76], [6.75, 3.79, 3.54], [9.03, 4.88, 9.28], [7.36, 5.72, 2.22], [4.3, 0.23, 6.56], [9.69, 4.57, 5.85], [9.31, 9.59, 1.2], [2.58, 1.22, 0.86], [2.97, 6.52, 3.76], [6.71, 2.91, 5.92], [4.13, 2.67, 9.95], [1.37, 9.09, 0.41], [0.43, 2.53, 0.02]]}}, "density": {"method": "The volume that VASP's r²SCAN+rVV10 gave after the learned potential's quench.", "known_error": "It was 4% from the measured density (root mean square) in 45 oxide glasses and dense films.", "g_per_cm3": 2.96}, "thermal_conductivity": {"method": "Calculated by the harmonic theory of Allen and Feldman, in r²SCAN+rVV10 without spin, by our plane-wave PAW DFT code. That relaxed the cell's atoms again at its volume, to 0.003 eV/Å, and found its force constants by perturbation theory, at 500 eV and Γ. They were interpolated to 4×4×4 wavevectors, with the long-ranged forces of the Born charges. A mode's diffusivity sums its couplings to the others by the heat flux, and we gave that sum's delta function a Gaussian's standard deviation of 1.7 meV, which is four spacings of the lower half of the modes. The modes have Bose–Einstein statistics, and the structure is frozen at every temperature. Anharmonicity, the long free paths of sound waves, any electrons' heat and a film's interfaces are left out.", "known_error": "It usually reads low, and it failed its check on films. For about 55 bulk oxide glasses at room temperature, it gave a median 0.8 of the measured value, and 0.65 to 1.1 for eight in ten. About a quarter of those were measured as diffusivities, which we multiplied by our own heat capacities. For 19 oxide and nitride films the median was 0.8 too, but that range was 0.5 to 1.6, and it predicted the changes between one laboratory's films no better than assuming none. In–Zn and In–Ga–Zn oxides read 0.45 to 0.75, and no oxide of Hf or Zr could be checked. Other temperatures are nearly unchecked, and the cold values can be much lower still, as Si₃N₄'s was at 100 K.", "cautions": ["Some of these results are doubtful; see the notes after them."], "at_300_k_w_per_m_k": 1.3, "along_x_y_and_z_at_300_k_w_per_m_k": [1.23, 1.27, 1.4], "by_temperature_w_per_m_k": {"100 K": 0.511, "150 K": 0.802, "200 K": 1.02, "250 K": 1.18, "300 K": 1.3, "400 K": 1.45, "500 K": 1.54, "600 K": 1.6}, "notes_on_the_results": {"cautions": ["In this cell, halving or doubling the Gaussian changes the value at 100 K by 13%."]}}, "dielectric_response": {"method": "Perturbation theory in r²SCAN+rVV10 by our DFT code, on a shifted 2×2×2 mesh, with the ions' part from the harmonic modes at Γ. One soft mode can dominate that part in a cell.", "known_error": "These weren't themselves checked against measurements. In 356 oxide cells both constants were a median 2% above those of a method in VASP, whose static constant erred by about 25% against measured oxides. That one was 1.6 to 1.8 times too high for five of nine films with much La or Zr, and only 0.4 to 0.6 of the four highest measured constants, those of Nb₂O₅, SrTa₂O₆, LaLuO₃ and a bismuth borate.", "electronic_dielectric_constant": 3.25, "static_dielectric_constant": 8.39, "mean_born_charges_e": {"Al": 2.76, "B": 2.01, "N": -2.17, "O": -1.91}}, "notes_on_the_results": {"caution": ["In this cell, as last relaxed in r²SCAN+rVV10 by our DFT code, boron has only two neighbours within 2 Å at 1 of 12 sites. The learned potential's fast quench often leaves such atoms, which a real glass needn't have. In r²SCAN+rVV10, cells with them typically have a harmonic mode at 1,800 to 2,100 cm⁻¹, which cells without them lack."]}, "run_times": ["r²SCAN+rVV10 relaxation, perturbation theory with a field and Allen–Feldman sums in our DFT code (100 atoms): 301 s on 16 vCPUs (AMD EPYC)."]}